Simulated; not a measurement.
{"what": "the Zn 2p XPS line, atom by atom", "series": ["the Zn 2p line in this stack, by the atom's bonds and depth, with typical atoms of the commonest and the most unlike bondings", "the core lines of amorphous Al₂O₃ on amorphous InGaZnO₄ and of stacks made from the same glass, by the channel's share of In among In and Ga"], "stack": "amorphous Al₂O₃ on amorphous In₃GaZn₂O₈", "model": "The clean cell has 270 atoms and is 11.0 × 11.0 Å in the plane. It repeats 15 Å of amorphous In₃GaZn₂O₈ and 12 Å of amorphous Al₂O₃, with no vacuum. The periodic stack has 15 Å of amorphous In₃GaZn₂O₈ and 12 Å of amorphous Al₂O₃, with two abrupt interfaces and no hydrogen. Both glasses were melted and quenched together, with walls to keep their cations from mixing, on the learned potential NEP89, and then annealed on the learned potential PET-MAD, while a restraint kept the layers from polarising along the normal. This one was chosen from 8 that r²SCAN relaxed, by their energies, gaps, built-in fields and odd coordinations. It was quenched as InGaZnO₄, and In then replaced half of the Ga, evenly in depth and on the sites with more neighbours. r²SCAN aged it by keeping whichever of 882 local disturbances lowered it, and relaxed its atoms and its period at a fixed area. The glass rearranged on that replacement, with atoms moving by up to 2.1 Å, so a site may have other neighbours than in the InGaZnO₄ stack. It is one model of many possible local structures.", "method": "XPS binding energies by ΔSCF in VASP 6.6.1, with plane waves to 420 eV and PAW potentials, in the screened hybrid HSE06, the meta-GGA r²SCAN and the GGA PBEsol, each self-consistent. A binding energy is the total energy with one core electron taken from one atom, less the ground state's, with the atoms held. The valence electrons relax about the hole. The hole is spherical and has no spin, and the other core electrons are frozen, so there are no multiplets, spin–orbit splittings, satellites or widths. The structures were relaxed beforehand in our DFT code's HSE06. The runs have the one k-point (¼, ¼, ¼). The electron leaves the cell, and the hole's periodic images are removed by this study's own solution of Komsa and Pasquarello's model, with the layers' calculated optical permittivities. That leaves a lone hole at its nearest interface, with the thick layer on each side going on for ever, and with any layer of under 8.5 Å between them as it is. No layer has free carriers. The PAW files are Al_GW, Ga_d, In_d, O and Zn. VASP's warning from BRMIX comes once, as a charged cell's run starts from neutral atoms' densities, and is harmless there. Where mixing didn't settle, a run went on by direct minimisation, and any error from FEXCP is that first try's.", "known_errors": "Against measurements, this study's HSE06 values (r²SCAN's at metals) were off on average by 0.32 eV (28.4%) in 55 shifts of atoms at interfaces or defects (with the right sign in 50 of the 51 of 0.3 eV or more), 0.33 eV (12.1%) in 16 shifts between layers (with the right sign in 16 of the 16 of 0.3 eV or more) and 0.42 eV (42% of a typical shift of 1 eV) in 38 lines counted from another element's or from a metal's Fermi level. Our marks are 25% with nine right signs in ten for each of the first two groups, and 0.5 eV for the third. By those, the first misses. Without GeO₂'s values, whose miss led us to change Ge's PAW file, the first group was 0.29 eV (26.6%) off, and the first misses. 49 more measured values have no calculated one. A measured peak's assignment to a bonding is itself often inferred, and some were measured on another shell, as Ga's and Ge's 3d. As a test of the frozen core, HSE06's shifts between gas molecules were set against all-electron ΔSCF in PySCF: Zn 2p was, on average over 2 shifts, 0.07 eV (5%) too small. In r²SCAN, a cell of twice the area moved six shifts in three clean stacks by up to 0.04 eV (4% of a shift of 1 eV), and a 4 × 4 mesh of k-points by up to 0.01. A shift between two layers includes this model's interface dipole. Its error can only be judged from the band offsets, which have the functional's own error too.", "conventions": "A shift is positive where the binding energy is higher, and counts from a layer's mean line in the clean stack: Zn 2p from that of the amorphous In₃GaZn₂O₈. A mean line is that of the layer's regular inner atoms, with their mean initial state and the mean screening of up to three of them. A shift's initial-state part is that of the core's Kohn–Sham level in the ground state, and its final-state part is the rest, which comes from how the hole is screened. Where both layers have an element, each atom's shift counts from the layer in which it lies. No shift between the two layers is given, since this model's interface dipole is probably far from a real stack's. Each binding energy is calculated as a difference from the same line in a gas, and put on an absolute scale by the measured Zn 2p₃/₂ at 1029.1 eV in Zn (as given in J. Chem. Phys., 68, 696, 1978). A shift uses no measured value. The valence edge of amorphous In₃GaZn₂O₈ is its bulk's, at the layer's middle in the clean stack, in each functional's own bands, and a crystal's includes spin–orbit coupling. Its distance from this cell's last filled level is our DFT code's, with r²SCAN's for PBEsol. A measurement from the Fermi level is higher by that level's height over the edge. An IAO charge is an atom's charge in our DFT code's intrinsic atomic orbitals, in HSE06, without the hole. Atoms keep their numbers in the clean stack. A depth counts from the plane that divides two layers, which an interface's own atoms can lie on either side of. Interface 1 is amorphous In₃GaZn₂O₈ under amorphous Al₂O₃. Interface 2 is amorphous In₃GaZn₂O₈ over amorphous Al₂O₃.", "mean_lines": [{"line": "Zn 2p", "layer": "amorphous In₃GaZn₂O₈", "inner_atoms": 12, "of_which_a_hole_counts_in_the_mean": 3, "shift_eV": "the zero", "Zn 2p₃/₂ binding energy from the valence edge of amorphous In₃GaZn₂O₈, eV": {"HSE06": 1019.12, "r²SCAN": 1019.8, "PBEsol": 1019.92}, "standard_deviation_of_their_initial_state_shifts_in_PBEsol_eV": 0.19, "slope_of_the_layer's_initial_state_shifts_along_z_in_PBEsol_eV_per_nm": 0.07, "part of the line that is screening by the other layers, in the continuum model, eV": 0.03}], "atoms_with_a_hole": [{"atom": "Zn41", "place": "4.8 Å into the amorphous In₃GaZn₂O₈ from interface 1", "bonds_angstrom": {"O103": 1.949, "O90": 2.021, "O248": 2.023, "O81": 2.168, "O132": 2.262}, "iao_charge": 1.53, "Zn 2p shift, eV": {"HSE06": 0.24, "r²SCAN": 0.25, "PBEsol": 0.2}, "parts_of_PBEsol's_shift_eV": {"initial_state": -0.01, "final_state": 0.21}}, {"atom": "Zn55", "place": "0.8 Å into the amorphous In₃GaZn₂O₈ from interface 2", "bonds_angstrom": {"O120": 1.924, "O109": 1.959, "O136": 1.989, "O116": 2.068}, "iao_charge": 1.53, "Zn 2p shift, eV": {"HSE06": 0.33, "r²SCAN": 0.34, "PBEsol": 0.33}, "parts_of_PBEsol's_shift_eV": {"initial_state": 0.04, "final_state": 0.29}}, {"atom": "Zn49", "place": "2.0 Å into the amorphous In₃GaZn₂O₈ from interface 2", "bonds_angstrom": {"O109": 1.949, "O63": 2.02, "O94": 2.044, "O80": 2.162, "O88": 2.219}, "iao_charge": 1.52, "Zn 2p shift, eV": {"HSE06": 0.61, "r²SCAN": 0.62, "PBEsol": 0.55}, "parts_of_PBEsol's_shift_eV": {"initial_state": 0.36, "final_state": 0.19}}, {"atom": "Zn57", "place": "6.5 Å into the amorphous In₃GaZn₂O₈ from interface 2", "bonds_angstrom": {"O242": 1.893, "O68": 1.966, "O140": 1.988, "O232": 2.009}, "iao_charge": 1.53, "Zn 2p shift, eV": {"HSE06": -0.28, "r²SCAN": -0.26, "PBEsol": -0.23}, "parts_of_PBEsol's_shift_eV": {"initial_state": -0.28, "final_state": 0.05}}, {"atom": "Zn54", "place": "7.1 Å into the amorphous In₃GaZn₂O₈ from interface 2", "bonds_angstrom": {"O127": 1.904, "O265": 1.996, "O248": 2.008, "O237": 2.112}, "iao_charge": 1.5, "Zn 2p shift, eV": {"HSE06": 0.33, "r²SCAN": 0.33, "PBEsol": 0.29}, "parts_of_PBEsol's_shift_eV": {"initial_state": 0.23, "final_state": 0.06}}, {"atom": "Zn50", "place": "7.3 Å into the amorphous In₃GaZn₂O₈ from interface 2", "bonds_angstrom": {"O195": 1.931, "O243": 1.972, "O224": 1.983, "O258": 2.006}, "iao_charge": 1.51, "Zn 2p shift, eV": {"HSE06": -0.12, "r²SCAN": -0.1, "PBEsol": -0.1}, "parts_of_PBEsol's_shift_eV": {"initial_state": 0.01, "final_state": -0.11}}], "agreement_of_the_functionals_on_those_shifts": {"margin": 0.1, "all methods": {"on_each_atom's_sign": {"agree": 5, "disagree": 0, "too_close_to_tell": 1}, "on_each_pair's_order": {"agree": 12, "disagree": 0, "too_close_to_tell": 3}}, "r²SCAN against HSE06": {"on_each_atom's_sign": {"agree": 5, "disagree": 0, "too_close_to_tell": 1}, "on_each_pair's_order": {"agree": 12, "disagree": 0, "too_close_to_tell": 3}, "mean_difference": 0.0117, "mean_absolute_difference_as_percent_of_the_mean_size": 3.7, "mean_absolute_difference_in_changes_between_atoms_as_percent_of_their_mean_size": 2.2}, "PBEsol against HSE06": {"on_each_atom's_sign": {"agree": 5, "disagree": 0, "too_close_to_tell": 1}, "on_each_pair's_order": {"agree": 12, "disagree": 0, "too_close_to_tell": 3}, "mean_difference": -0.0117, "mean_absolute_difference_as_percent_of_the_mean_size": 11.0, "mean_absolute_difference_in_changes_between_atoms_as_percent_of_their_mean_size": 13.1}}, "PBEsol's initial-state shifts of all the Zn atoms, with no hole": [{"layer": "amorphous In₃GaZn₂O₈", "bonded_to": "four O", "atoms": 18, "mean_eV": 0.03, "range_eV": [-0.39, 0.36]}, {"layer": "amorphous In₃GaZn₂O₈", "bonded_to": "five O", "atoms": 2, "mean_eV": 0.18, "range_eV": [-0.01, 0.36]}], "median minutes for one hole on 32 CPUs, with each functional starting from the last one's orbitals": {"PBEsol": 6.4, "r²SCAN": 6.4, "HSE06": 54.0}, "run_times": ["single points of the ground state in VASP, in PBEsol, then r²SCAN, then HSE06 (270 atoms): 5,388 s on 32 vCPUs (AMD EPYC).", "single points with a core hole in VASP, in PBEsol, then r²SCAN, then HSE06, 6 runs (270 atoms): 3,321 to 4,613 s each on 32 vCPUs (AMD EPYC, Intel Xeon)."]}